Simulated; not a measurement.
{"subject": "A step of wet etching: the Ge–O bond of Ge(OGeH₃)₂(OH)–OGeH₃, attacked in water by HCl, with 3 further water molecules", "context": "The cluster is a free molecule that stands for one site of GeO₂, with no lattice to hold it. The etchant is met in hydrochloric acid and the SC-2 clean. Clusters and etchants are crossed systematically, so this needn't be a workable etch, and one step's rate isn't a film's etch rate.", "cluster_smiles": "[OH][Ge:1]([O][GeH3])([O][GeH3])[O:2][GeH3]", "etchant_smiles": "[ClH:3]", "numbered_atoms": "1 is the centre, 2 leaves it, and 3 or an atom like it attacks. Protons on N, O, S and halogens are free to move, so the names are of the starting forms.", "total_charge": 0, "method": {"search": "A learned potential (OrbMol-v2), with a correction for the solvent that we fitted to DFT, searched at random for the complexes, intermediates and saddles, with protons passing directly or by way of the other molecules. It kept only paths on which the named etchant breaks the named bond, though a water may bind the centre too, and which leave the cluster's other bonds whole. So an attack by another of the molecules, on another bond or on a capping group may be faster. Most of that search ran on a quicker network that we taught to copy the potential, which then refined the lowest. All structures are closed shells, so no path by way of radicals, or of the solid's own electrons and holes, was searched.", "structures_and_vibrations": "B3LYP-D4 in PySCF, in a C-PCM continuum of water with SMD's radii (but at least 2 Å for metals), then converged the lowest candidates, followed each saddle downhill to both its ends by relaxations in short steps, and gave the vibrations, by differences of its forces. Its basis is def2-SVP on H to F, and def2-TZVP on heavier atoms without the main groups' f functions, with diffuse functions on N, chalcogens and halogens. Every structure, vibration and energy here is from DFT or beyond. ", "energies": "Final energies are single points by PySCF, in the def2-TZVPD basis with density fitting, in SMD's continuum of water at 25 °C, with SMD18's radii for Br and I and at least 2 Å for each metal. Elements past Kr have def2's scalar-relativistic core potentials, and there is no other relativity, no spin–orbit coupling and no counterpoise correction. The second continuum is C-PCM, with 1.2 times the van der Waals radii (1.32 Å for H, and at least 2.4 Å for metals) and no surface tensions. The values in a vacuum are on the same structures. There most ions with two or more negative charges don't bind their last electrons, which only the basis holds in.", "charges_and_bond_orders": "Charges, Wiberg's bond orders (both in intrinsic atomic orbitals) and frontier levels are ωB97M-V's in SMD. Atoms are numbered by their lines in that point's own structure, and angles are in degrees.", "free_energies": "A free energy adds to each method's energy the zero-point and thermal terms of a rigid rotor and harmonic oscillator, with Grimme's free-rotor entropy for soft modes, at 1 mol/L. Each state is the lowest arrangement that was found for it, with no symmetry number or entropy of conformers, so values are for one bond. Changes of conformer and of hydrogen bonds, the moves of protons away from an intermediate's centre or within the reactants' and products' complexes, and a metal's uptake of water are all taken to be fast.", "barriers_and_rates": "The barrier is the largest rise in free energy along the path, from the separate reactants, their complex, or any intermediate that is reached before that rise's top. B3LYP-D4, with estimated thermal terms, judges which minima off the path are so reached. But where such a minimum seemed deep enough to raise the barrier, and its way in lay within about 30 kJ/mol of that top, ωB97M-V at 25 °C settles it for all methods. Every method's barrier is along the path that is lowest by ωB97M-V, which needn't be its own lowest. Rates are Eyring's, with no tunnelling or recrossing. The continuum is that of pure water at 25 °C at every temperature, which is a rough stand-in for a hot or concentrated bath, and its own entropy is counted in the energy. Bringing molecules together costs a gas's entropy here, so a barrier from the separate reactants probably grows too fast with temperature, by roughly 15 kJ/mol in 100 K, and these rates give no reliable activation energy."}, "known_errors": "These calculations missed their check against measurements, in every method. On 31 measured rates of molecules in water, ωB97M-V's barriers are 13 kJ/mol (17%) off on average, which is over a hundredfold in rate. It orders 49 of 53 clearly different pairs of molecules' rates rightly, but its differences are about as far off as the measured ones are large. Against 19 etch rates of Si, Ge and their compounds, each taken as one site's barrier, it's 27 kJ/mol (30%) off, and orders only 16 of 21 clear pairs rightly, so it doesn't predict selectivities. Its 22 activation energies are 30 kJ/mol (51%) too low on average. No molecule tested an oxidation, fluoride's attack on Si, or any bond of Si or Ge but Si–O, and nothing tested HfO₂, ZrO₂, a low-k film or any III–V compound but AlN. In our own tests, three new searches in place of the one, with an earlier and less thorough way of following them up, moved 102 barriers by 4 kJ/mol (6%) on average, 13 of them by over 10, and by at most 26. Converging and vibrating the structures again in a triple-zeta basis on every atom moved 21 smaller cases' barriers by 1.2 kJ/mol (1.4%) on average, and by at most 4. The forces leave out the grid's response. Adding it, on a finer grid, moved 34 structures' free energies by 0.3 kJ/mol on average (0.4% of a typical barrier), and by at most 3.", "separate_reactants": {"about": "The zero of every level is the cluster alone at 1 mol/L, and the etchant together with its waters at 1 mol/L, each in the continuum. That leaves out the coming together of Cl⁻ and H₃O⁺ from a dilute bath, whose free energy is +22 kJ/mol by ωB97M-V at 1 mol/L, from three waters round each.", "cluster": {"centre": "Ge2", "centre's_charge": 1.75, "centre's_neighbours": [{"atoms": "Ge2–O7", "group": "O(Ge), which leaves", "length_ang": 1.76, "bond_order": 0.79, "charge": -0.94, "hydrogen_bonds_accepted": 0}, {"atoms": "Ge2–O1", "group": "OH", "length_ang": 1.778, "bond_order": 0.77, "charge": -0.87, "hydrogen_bonds_accepted": 0, "angle_from_the_leaving_atom": 104}, {"atoms": "Ge2–O3", "group": "O(Ge)", "length_ang": 1.765, "bond_order": 0.77, "charge": -0.95, "hydrogen_bonds_accepted": 0, "angle_from_the_leaving_atom": 112}, {"atoms": "Ge2–O5", "group": "O(Ge)", "length_ang": 1.765, "bond_order": 0.77, "charge": -0.95, "hydrogen_bonds_accepted": 0, "angle_from_the_leaving_atom": 112}], "highest_filled_eV": -10.648, "lowest_empty_eV": 0.566}, "etchant_with_its_waters": {"molecules": "Cl⁻ + H₃O⁺ + 2 H₂O", "highest_filled_eV": -9.665}}, "mechanism": "associative: the centre takes a new group, and the bond breaks afterwards", "lowest_path_found": [{"point": "the reactants' complex", "molecules": "Ge₄H₁₀O₄ + Cl⁻ + H₃O⁺ + 2 H₂O", "free_energy_at_25_C_kJ_per_mol": {"ωB97M-V": 7.6, "PBE0-D3(BJ)": 2.4, "r²SCAN-D4": 3.3, "LC-ωPBE-D3(BJ)": 8.8, "ωB97M-V in C-PCM": 15.3}, "energy_without_thermal_terms_by_ωB97M-V_kJ_per_mol": -56.7, "centre": "Ge2", "centre's_charge": 1.74, "centre's_neighbours": [{"atoms": "Ge2–O7", "group": "O(Ge), which leaves", "length_ang": 1.77, "bond_order": 0.76, "charge": -0.91, "hydrogen_bonds_accepted": 1}, {"atoms": "Ge2–O1", "group": "OH", "length_ang": 1.765, "bond_order": 0.81, "charge": -0.88, "hydrogen_bonds_accepted": 0, "angle_from_the_leaving_atom": 110}, {"atoms": "Ge2–O3", "group": "O(Ge)", "length_ang": 1.753, "bond_order": 0.81, "charge": -0.93, "hydrogen_bonds_accepted": 0, "angle_from_the_leaving_atom": 114}, {"atoms": "Ge2–O5", "group": "O(Ge)", "length_ang": 1.786, "bond_order": 0.71, "charge": -0.9, "hydrogen_bonds_accepted": 1, "angle_from_the_leaving_atom": 106}]}, {"point": "saddle 1", "what": "Between the two ends of its descents, Ge2–Cl9 forms and H23 moves from O10 to O3.", "unstable_mode_per_cm": "371i", "that_mode_mostly_changes": ["O3–H23", "O10–H23"], "free_energy_at_25_C_kJ_per_mol": {"ωB97M-V": 22.7, "PBE0-D3(BJ)": 23.7, "r²SCAN-D4": 18.0, "LC-ωPBE-D3(BJ)": 27.5, "ωB97M-V in C-PCM": 9.4}, "energy_without_thermal_terms_by_ωB97M-V_kJ_per_mol": -35.3, "centre": "Ge2", "centre's_charge": 1.62, "centre's_neighbours": [{"atoms": "Ge2–O7", "group": "O(Ge), which leaves", "length_ang": 1.785, "bond_order": 0.73, "charge": -0.91, "hydrogen_bonds_accepted": 1}, {"atoms": "Ge2–O1", "group": "OH", "length_ang": 1.808, "bond_order": 0.72, "charge": -0.83, "hydrogen_bonds_accepted": 1, "angle_from_the_leaving_atom": 119}, {"atoms": "Ge2–O3", "group": "O(Ge)", "length_ang": 1.874, "bond_order": 0.56, "charge": -0.86, "hydrogen_bonds_accepted": 1, "angle_from_the_leaving_atom": 94}, {"atoms": "Ge2–O5", "group": "O(Ge)", "length_ang": 1.771, "bond_order": 0.76, "charge": -0.92, "hydrogen_bonds_accepted": 0, "angle_from_the_leaving_atom": 117}, {"atoms": "Ge2–Cl9", "group": "Cl", "length_ang": 2.527, "bond_order": 0.43, "charge": -0.59, "hydrogen_bonds_accepted": 0, "angle_from_the_leaving_atom": 89}], "other_changing_bonds": [{"atoms": "O3–H23", "length_ang": 1.266, "bond_order": 0.36}, {"atoms": "O10–H23", "length_ang": 1.154, "bond_order": 0.47}]}, {"point": "intermediate 1", "what": "an adduct", "molecules": "Ge₄H₁₁O₄Cl + 3 H₂O", "free_energy_at_25_C_kJ_per_mol": {"ωB97M-V": 12.8, "PBE0-D3(BJ)": 19.9, "r²SCAN-D4": 18.2, "LC-ωPBE-D3(BJ)": 18.8, "ωB97M-V in C-PCM": 6.7}, "energy_without_thermal_terms_by_ωB97M-V_kJ_per_mol": -54.7, "note": "It's the same molecule as intermediate 2, but for its conformer and any protons away from the centre, with a like group named as the one that leaves. So no saddle need be crossed between them.", "centre": "Ge2", "centre's_charge": 1.59, "centre's_neighbours": [{"atoms": "Ge2–O7", "group": "O(Ge), which leaves", "length_ang": 1.783, "bond_order": 0.73, "charge": -0.91, "hydrogen_bonds_accepted": 1}, {"atoms": "Ge2–O1", "group": "OH", "length_ang": 1.804, "bond_order": 0.73, "charge": -0.83, "hydrogen_bonds_accepted": 1, "angle_from_the_leaving_atom": 119}, {"atoms": "Ge2–O3", "group": "O(Ge)", "length_ang": 1.771, "bond_order": 0.76, "charge": -0.92, "hydrogen_bonds_accepted": 0, "angle_from_the_leaving_atom": 121}, {"atoms": "Ge2–O5", "group": "OH(Ge)", "length_ang": 1.986, "bond_order": 0.41, "charge": -0.78, "hydrogen_bonds_accepted": 0, "angle_from_the_leaving_atom": 91}, {"atoms": "Ge2–Cl9", "group": "Cl", "length_ang": 2.357, "bond_order": 0.59, "charge": -0.51, "hydrogen_bonds_accepted": 0, "angle_from_the_leaving_atom": 92}]}, {"point": "intermediate 2", "what": "an adduct", "molecules": "Ge₄H₁₁O₄Cl + 3 H₂O", "free_energy_at_25_C_kJ_per_mol": {"ωB97M-V": 13.3, "PBE0-D3(BJ)": 20.3, "r²SCAN-D4": 18.7, "LC-ωPBE-D3(BJ)": 19.2, "ωB97M-V in C-PCM": 7.5}, "energy_without_thermal_terms_by_ωB97M-V_kJ_per_mol": -54.9, "note": "It's the same molecule as intermediate 1, but for its conformer and any protons away from the centre, with a like group named as the one that leaves. So no saddle need be crossed between them.", "centre": "Ge2", "centre's_charge": 1.59, "centre's_neighbours": [{"atoms": "Ge2–O7", "group": "OH(Ge), which leaves", "length_ang": 1.985, "bond_order": 0.41, "charge": -0.78, "hydrogen_bonds_accepted": 0}, {"atoms": "Ge2–O1", "group": "OH", "length_ang": 1.804, "bond_order": 0.73, "charge": -0.83, "hydrogen_bonds_accepted": 1, "angle_from_the_leaving_atom": 86}, {"atoms": "Ge2–O3", "group": "O(Ge)", "length_ang": 1.772, "bond_order": 0.76, "charge": -0.92, "hydrogen_bonds_accepted": 0, "angle_from_the_leaving_atom": 86}, {"atoms": "Ge2–O5", "group": "O(Ge)", "length_ang": 1.784, "bond_order": 0.73, "charge": -0.91, "hydrogen_bonds_accepted": 1, "angle_from_the_leaving_atom": 91}, {"atoms": "Ge2–Cl9", "group": "Cl", "length_ang": 2.358, "bond_order": 0.59, "charge": -0.51, "hydrogen_bonds_accepted": 0, "angle_from_the_leaving_atom": 177}]}, {"point": "saddle 2", "what": "Between the two ends of its descents, Ge2–O7 breaks.", "unstable_mode_per_cm": "82i", "that_mode_mostly_changes": ["Ge2–O7"], "free_energy_at_25_C_kJ_per_mol": {"ωB97M-V": 23.2, "PBE0-D3(BJ)": 30.1, "r²SCAN-D4": 31.7, "LC-ωPBE-D3(BJ)": 28.7, "ωB97M-V in C-PCM": 17.6}, "energy_without_thermal_terms_by_ωB97M-V_kJ_per_mol": -40.2, "centre": "Ge2", "centre's_charge": 1.58, "centre's_neighbours": [{"atoms": "Ge2–O7", "group": "OH(Ge), which leaves", "length_ang": 2.56, "bond_order": 0.13, "charge": -0.84, "hydrogen_bonds_accepted": 0}, {"atoms": "Ge2–O1", "group": "OH", "length_ang": 1.784, "bond_order": 0.76, "charge": -0.82, "hydrogen_bonds_accepted": 1, "angle_from_the_leaving_atom": 73}, {"atoms": "Ge2–O3", "group": "O(Ge)", "length_ang": 1.753, "bond_order": 0.8, "charge": -0.92, "hydrogen_bonds_accepted": 0, "angle_from_the_leaving_atom": 79}, {"atoms": "Ge2–O5", "group": "O(Ge)", "length_ang": 1.764, "bond_order": 0.77, "charge": -0.91, "hydrogen_bonds_accepted": 1, "angle_from_the_leaving_atom": 83}, {"atoms": "Ge2–Cl9", "group": "Cl", "length_ang": 2.212, "bond_order": 0.77, "charge": -0.4, "hydrogen_bonds_accepted": 0, "angle_from_the_leaving_atom": 171}]}, {"point": "the products' complex", "molecules": "Ge₃H₇O₃Cl + GeH₄O + 3 H₂O", "free_energy_at_25_C_kJ_per_mol": {"ωB97M-V": 14.2, "PBE0-D3(BJ)": 12.3, "r²SCAN-D4": 16.6, "LC-ωPBE-D3(BJ)": 15.7, "ωB97M-V in C-PCM": 18.1}, "energy_without_thermal_terms_by_ωB97M-V_kJ_per_mol": -47.0, "centre": "Ge2", "centre's_charge": 1.59, "centre's_neighbours": [{"atoms": "Ge2–O7", "group": "OH(Ge), which leaves", "length_ang": 3.732, "bond_order": 0, "charge": -0.82, "hydrogen_bonds_accepted": 2}, {"atoms": "Ge2–O1", "group": "OH", "length_ang": 1.755, "bond_order": 0.84, "charge": -0.88, "hydrogen_bonds_accepted": 0}, {"atoms": "Ge2–O3", "group": "O(Ge)", "length_ang": 1.765, "bond_order": 0.76, "charge": -0.91, "hydrogen_bonds_accepted": 1}, {"atoms": "Ge2–O5", "group": "O(Ge)", "length_ang": 1.762, "bond_order": 0.78, "charge": -0.92, "hydrogen_bonds_accepted": 1}, {"atoms": "Ge2–Cl9", "group": "Cl", "length_ang": 2.173, "bond_order": 0.84, "charge": -0.34, "hydrogen_bonds_accepted": 0}]}], "barrier": {"at_25_C_kJ_per_mol": {"ωB97M-V": 23.2, "PBE0-D3(BJ)": 30.1, "r²SCAN-D4": 31.7, "LC-ωPBE-D3(BJ)": 28.7, "ωB97M-V in C-PCM": 18.1}, "range_over_the_methods_kJ_per_mol": 13.6, "that_range_as_percent_of_ωB97M-V's_barrier": 59, "by_ωB97M-V_it_runs": "from the separate reactants to saddle 2", "its_parts_by_ωB97M-V_kJ_per_mol": {"energy_in_a_vacuum": -135.6, "the_continuum": 95.4, "zero_point_energy": 9.2, "thermal_enthalpy": 2.4, "minus_T_times_entropy": 51.7}, "the_same_rise_by_the_structures'_B3LYP-D4_kJ_per_mol": 23.9}, "rates": [{"celsius": 25, "barrier_by_ωB97M-V_kJ_per_mol": 23.2, "log10_of_the_rate_per_second_with_1_mol_per_L_of_etchant_with_its_parts_together": {"ωB97M-V": 8.7, "PBE0-D3(BJ)": 7.5, "r²SCAN-D4": 7.2, "LC-ωPBE-D3(BJ)": 7.8, "ωB97M-V in C-PCM": 9.6}}, {"celsius": 80, "barrier_by_ωB97M-V_kJ_per_mol": 33.2, "log10_of_the_rate_per_second_with_1_mol_per_L_of_etchant_with_its_parts_together": {"ωB97M-V": 8.0, "PBE0-D3(BJ)": 6.9, "r²SCAN-D4": 6.7, "LC-ωPBE-D3(BJ)": 7.1, "ωB97M-V in C-PCM": 8.8}}], "net_reaction": {"about": "That bond's reaction with the neutral reagent, between separate molecules in the continuum with no explicit water, each at 1 mol/L but for water, which is pure. Against eight measured equilibria, ωB97M-V's net reactions are 28 kJ/mol (109%) too favourable for the four in which HF replaces a borate's OH, and 6 (47%) off on average for the rest.", "smiles": "Cl + [OH][Ge]([O][GeH3])([O][GeH3])[O][GeH3] >> [OH][GeH3] + [OH][Ge]([Cl])([O][GeH3])[O][GeH3]", "free_energy_at_25_C_kJ_per_mol": {"ωB97M-V": -31.8, "PBE0-D3(BJ)": -36.6, "r²SCAN-D4": -33.9, "LC-ωPBE-D3(BJ)": -27.8, "ωB97M-V in C-PCM": -25.7}, "energy_without_thermal_terms_by_ωB97M-V_kJ_per_mol": -28.7}, "other_saddles_or_held_points": {"about": "These are the structures' own B3LYP-D4 energies, with no thermal terms, above the reactants' complex. None is on the paths above.", "list": [{"between": ["intermediate 2", "an adduct"], "is_a_saddle": true, "energy_kJ_per_mol": 30.5, "changing_bonds_ang": ["Ge–Cl 2.51", "O–H 1.27", "O–H 1.15"]}, {"between": ["the reactants' complex", "intermediate 2"], "is_a_saddle": true, "energy_kJ_per_mol": 39.8, "changing_bonds_ang": ["Ge–Cl 2.83", "O–H 1.43", "O–H 1.06", "O–H 1.08", "O–H 1.40"]}]}, "starts_in_the_search": 10229, "series": ["Ge(OH)–OGeH₃, with OH or OGeH₃ on the centre, in which what changes is the number of OGeH₃ groups on the centre", "Ge(OGeH₃)₂(OH)–OGeH₃ with each etchant"], "structures_ang": {"the separate cluster": ["O -1.548 -0.489 -2.768", "Ge -0.684 -0.200 -1.242", "O -0.814 1.510 -0.822", "Ge 0.299 2.519 0.217", "O 1.008 -0.665 -1.431", "Ge 2.173 -1.325 -0.189", "O -1.523 -1.223 -0.080", "Ge -1.664 -1.020 1.730", "H -1.151 -0.009 -3.512", "H -0.377 3.896 0.221", "H 0.344 1.874 1.610", "H 1.679 2.535 -0.457", "H 2.332 -0.262 0.908", "H 3.459 -1.544 -0.996", "H 1.581 -2.634 0.355", "H -0.241 -1.040 2.308", "H -2.496 -2.236 2.153", "H -2.378 0.314 1.994"], "the reactants' complex": ["O -0.364 -2.338 -0.160", "Ge -0.689 -0.765 0.570", "O -1.316 -1.140 2.163", "Ge -1.665 -0.072 3.607", "O 0.788 0.232 0.684", "Ge 2.136 0.104 1.936", "O -1.817 0.142 -0.449", "Ge -2.879 1.577 -0.014", "Cl 0.558 -2.521 -3.134", "O -0.570 0.412 -2.887", "O 1.524 1.122 -1.630", "O 3.043 -0.803 -2.380", "H -0.064 -2.310 -1.104", "H -3.148 -0.309 3.923", "H -0.734 -0.579 4.716", "H -1.368 1.377 3.198", "H 2.427 -1.390 2.125", "H 3.283 0.874 1.276", "H 1.603 0.771 3.210", "H -3.661 1.824 -1.307", "H -1.941 2.735 0.356", "H -3.762 1.137 1.161", "H -0.302 -0.513 -3.100", "H 0.673 0.918 -2.194", "H -1.152 0.314 -2.094", "H 2.207 0.419 -1.941", "H 1.266 0.840 -0.685", "H 2.337 -1.429 -2.683", "H 3.586 -0.627 -3.165"], "saddle 1": ["O -0.201 -0.407 1.957", "Ge -0.655 -0.278 0.211", "O 1.135 -0.510 -0.295", "Ge 1.740 -1.882 -1.349", "O -1.172 -1.656 -0.773", "Ge -2.422 -2.952 -0.525", "O -0.793 1.344 -0.520", "Ge -2.196 2.023 -1.479", "Cl -3.006 -0.036 1.108", "O 2.716 1.108 0.559", "O 1.192 3.137 -0.085", "O 2.052 0.660 3.062", "H -1.000 -0.292 2.498", "H 1.403 -3.206 -0.654", "H 1.097 -1.744 -2.733", "H 3.255 -1.619 -1.387", "H -1.875 -4.098 -1.393", "H -3.770 -2.439 -1.051", "H -2.467 -3.333 0.961", "H -2.951 0.854 -2.122", "H -1.486 2.903 -2.521", "H -3.066 2.856 -0.529", "H 1.992 0.318 0.131", "H 2.260 1.977 0.325", "H 2.608 0.999 1.554", "H 0.437 2.522 -0.278", "H 1.398 3.564 -0.931", "H 1.221 0.223 2.748", "H 2.557 -0.036 3.511"], "intermediate 1": ["O -0.839 -0.548 2.077", "Ge -0.910 -0.515 0.274", "O -1.002 -2.033 -0.635", "Ge -2.020 -2.433 -2.092", "O 1.050 -0.833 0.311", "Ge 1.937 -2.322 -0.352", "O -0.664 1.036 -0.570", "Ge 0.509 1.326 -1.947", "Cl -3.244 -0.193 0.346", "O 0.370 1.843 2.949", "O 2.481 0.989 1.488", "O -1.001 3.256 0.988", "H -1.739 -0.489 2.437", "H -1.129 -3.406 -2.878", "H -2.294 -1.134 -2.863", "H -3.309 -3.103 -1.593", "H 3.394 -2.009 0.013", "H 1.691 -2.350 -1.860", "H 1.377 -3.530 0.402", "H 1.851 1.758 -1.339", "H -0.162 2.459 -2.735", "H 0.616 0.025 -2.750", "H 2.708 1.653 0.819", "H -0.064 0.977 2.786", "H -0.118 2.450 2.344", "H 1.635 -0.135 0.762", "H 1.778 1.412 2.051", "H -0.960 2.471 0.388", "H -1.943 3.377 1.181"], "intermediate 2": ["O 1.640 -1.531 0.551", "Ge -0.024 -0.847 0.681", "O -0.630 -0.300 2.254", "Ge -2.298 -0.492 2.959", "O -0.955 -0.528 -0.806", "Ge -1.764 1.061 -1.229", "O 0.831 0.940 0.553", "Ge 0.844 2.250 1.867", "Cl -0.928 -3.017 0.871", "O 2.178 1.401 -1.618", "O 2.487 -1.237 -2.120", "O -0.066 -1.838 -3.032", "H 2.312 -1.410 -1.169", "H -2.493 0.807 3.754", "H -2.279 -1.731 3.866", "H -3.299 -0.627 1.802", "H -2.940 0.622 -2.111", "H -0.750 1.918 -1.999", "H -2.217 1.716 0.082", "H -0.609 2.668 2.085", "H 1.693 3.347 1.210", "H 1.513 1.627 3.094", "H 1.603 -2.494 0.673", "H 1.566 1.791 -2.261", "H 2.326 0.467 -1.929", "H 1.363 1.148 -0.287", "H 1.643 -1.507 -2.552", "H -0.293 -2.778 -2.966", "H -0.455 -1.423 -2.223"], "saddle 2": ["O -1.868 0.303 -1.320", "Ge -1.224 -0.661 0.036", "O -1.639 -0.049 1.625", "Ge -1.853 -0.919 3.219", "O 0.396 -1.331 -0.163", "Ge 1.807 -1.312 1.012", "O 0.027 1.573 0.032", "Ge 0.304 2.478 1.590", "Cl -2.484 -2.457 -0.241", "O 2.006 1.570 -1.839", "O 1.355 -0.929 -2.752", "O -1.155 -0.500 -3.889", "H -1.432 1.175 -1.243", "H -3.356 -0.849 3.525", "H -1.006 -0.107 4.206", "H -1.354 -2.360 3.046", "H 2.650 -0.078 0.671", "H 2.528 -2.628 0.697", "H 1.230 -1.267 2.431", "H 1.280 3.622 1.258", "H 0.901 1.511 2.621", "H -1.077 2.996 2.007", "H 1.035 -1.182 -1.858", "H 0.804 1.594 -0.585", "H 2.895 1.510 -1.456", "H 1.837 0.676 -2.235", "H 0.523 -0.815 -3.266", "H -1.623 -1.314 -4.128", "H -1.507 -0.254 -3.004"], "the products' complex": ["O -2.166 -0.158 -2.238", "Ge -0.846 -1.130 -1.610", "O 0.618 -0.180 -1.346", "Ge 2.333 -0.371 -1.983", "O -1.300 -1.913 -0.099", "Ge -0.246 -2.945 1.004", "O 0.508 1.107 1.053", "Ge 1.791 0.613 2.258", "Cl -0.453 -2.637 -3.126", "O -0.407 3.374 -0.161", "O -2.084 0.292 1.578", "O -2.718 1.869 -0.613", "H -2.371 0.636 -1.652", "H 2.243 -0.311 -3.513", "H 2.848 -1.721 -1.469", "H 3.048 0.833 -1.365", "H -0.885 -2.748 2.381", "H 1.183 -2.397 0.908", "H -0.367 -4.382 0.478", "H 2.192 1.920 2.955", "H 2.941 -0.021 1.464", "H 1.135 -0.382 3.229", "H 0.582 0.598 0.208", "H 0.018 2.626 0.327", "H 0.169 3.531 -0.925", "H -1.156 0.624 1.519", "H -2.032 -0.552 1.086", "H -1.941 2.474 -0.572", "H -2.638 1.349 0.223"]}, "run_times": ["search by a learned potential (OrbMol-v2) plus a model of solvation (29 atoms): 1,057 s on 32 vCPUs (Intel Xeon).", "convergence of saddles, with the descents to their ends, by B3LYP-D4 in C-PCM water, in PySCF, 3 runs (29 atoms): 1,090 to 1,572 s each on 16 vCPUs (AMD EPYC).", "relaxation of the lowest candidates by B3LYP-D4 in C-PCM water, in PySCF, 4 runs (29 atoms): 526 to 994 s each on 16 vCPUs (AMD EPYC, Intel Xeon).", "vibrations by B3LYP-D4 in C-PCM water, in PySCF, 6 runs (29 atoms): 990 to 1,603 s each on 32 vCPUs (AMD EPYC, Intel Xeon).", "search by a learned potential (OrbMol-v2) plus a model of solvation, 3 runs (11 to 18 atoms): 112 to 149 s each on 16 vCPUs (AMD EPYC).", "relaxation of the lowest candidates by B3LYP-D4 in C-PCM water, in PySCF, 2 runs (14 to 18 atoms): 326 to 340 s each on 8 vCPUs (AMD EPYC).", "vibrations by B3LYP-D4 in C-PCM water, in PySCF, 2 runs (14 to 18 atoms): 242 to 479 s each on 16 vCPUs (AMD EPYC).", "relaxation of the lowest candidates by B3LYP-D4 in C-PCM water, in PySCF, 3 runs (2 to 11 atoms): 16 to 324 s each on 4 vCPUs (AMD EPYC).", "vibrations by B3LYP-D4 in C-PCM water, in PySCF, 3 runs (2 to 11 atoms): 7 to 170 s each on 4 vCPUs (AMD EPYC).", "search by a learned potential (OrbMol-v2) plus a model of solvation, 2 runs (2 to 6 atoms): 9 to 14 s each on 4 vCPUs (AMD EPYC).", "def2-TZVPD single points in PySCF, in four functionals in SMD water, and in ωB97M-V also in C-PCM and a vacuum, 6 runs (29 atoms): 1,024 to 1,205 s each on 8 vCPUs (AMD EPYC, Intel Xeon).", "def2-TZVPD single points in PySCF, in four functionals in SMD water, and in ωB97M-V also in C-PCM and a vacuum, 5 runs (2 to 18 atoms): 9 to 619 s each on 4 vCPUs (AMD EPYC, Intel Xeon)."]}